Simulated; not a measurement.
{"formula": "La4SbAs2", "space_group": "Cmcm", "property": "relaxed structure and formation energy", "method": {"name": "r²SCAN+rVV10", "program": "dft", "known_error": "On compounds with a large volume per atom in our tests, it missed measured formation enthalpies by 0.06 eV per atom and volumes by 1.7% on average. Its competing phases and elements may have used any of our builds. Put on one zero, their energies agreed within 0.13 meV per atom in nine of ten, but about one magnetic run in fifty ended in another state."}, "notes": ["A learned potential took the relaxation's first steps, and DFT finished it. No distortion of lower symmetry was looked for, except any that an order of spins or orbitals brings, so the crystal may be unstable against one.", "The states at the Fermi level are averaged over about 0.1 eV.", "A label such as La1 counts that element's sites, in the structure's order.", "The formation energy is relative to double hcp La, rhombohedral Sb and grey As.", "Our list of phases has no other structure of this formula, so none was compared."], "values": {"formation_energy_eV_per_atom": -1.469, "energy_above_hull_meV_per_atom": 47, "cohesive_energy_eV_per_atom": 5.16, "band_gap_eV": 0.0, "states_at_fermi_level_per_eV_per_atom": 0.65, "unenhanced_sommerfeld_coefficient_mJ_per_K2_per_mol_of_atoms": 1.53, "density_g_per_cm3": 6.05, "volume_Å3_per_atom": 32.43, "magnetic_order": "antiferromagnetic", "kind_of_order_is_decided_in_this_method": true, "net_moment_μB_per_formula_unit": 0.0, "formation_energy_with_spin_orbit_eV_per_atom": -1.472, "band_gap_with_spin_orbit_eV": 0.0, "states_at_fermi_level_with_spin_orbit_per_eV_per_atom": 0.65, "dimensions_of_bonding": 3, "is_polar": false, "nearest_neighbours_Å": {"La–As": 2.95, "La–Sb": 3.21}, "neighbours": {"La1": "4 As at 3.06 Å and 2 Sb at 3.93 Å [LaAs₄ square]", "La2": "2 As at 2.97 Å and 2 Sb at 3.21 Å [LaAs₂Sb₂, with angles of 86, 106 and 136°]", "La3": "3 As (1 at 2.95 and 2 at 3.03 Å), 2 Sb at 3.40 Å and 1 La at 3.77 Å", "Sb": "8 La (2 at 3.21, 4 at 3.40 and 2 at 3.93 Å)", "As": "6 La at 2.95 to 3.06 Å [AsLa₆ octahedron]"}, "lowest_mixture_of_other_formulas": [{"formula": "LaAs", "space_group": "Fm-3m", "share_of_atoms": 0.571, "formation_energy_eV_per_atom": -1.834, "structure_is_from": "the Materials Project"}, {"formula": "La2Sb", "space_group": "I4/mmm", "share_of_atoms": 0.429, "formation_energy_eV_per_atom": -1.091, "structure_is_from": "the Materials Project"}], "energy_above_that_mixture_meV_per_atom": 47}, "structure": {"cell": {"a": 4.393, "b": 14.263, "c": 14.494}, "sites": [["La", "4a", 0, 0, 0], ["La", "4c", 0, 0.4426, 0.25], ["La", "8f", 0, 0.2691, 0.6199], ["Sb", "4c", 0, 0.1065, 0.25], ["As", "8f", 0, 0.3639, 0.0606]], "relaxed_in": "r²SCAN+rVV10", "before_relaxation": {"source": "a calculated one from the Alexandria database", "space_group": "Cmcm", "cell": {"a": 4.402, "b": 14.295, "c": 14.506}, "sites": [["La", "4a", 0, 0, 0], ["La", "4c", 0, 0.4433, 0.25], ["La", "8f", 0, 0.2698, 0.6198], ["Sb", "4c", 0, 0.1062, 0.25], ["As", "8f", 0, 0.3634, 0.061]]}}, "notes_on_the_results": {"notes": ["The values with spin–orbit coupling rest on a further run, with no atom moved and the spins started along c. All the others leave it out. The coupling's change in the states at the Fermi level is only rough, above all near a band's edge, since its tetrahedra aren't corrected for the bands' curvature.", "The hull is built from a list of measured and predicted phases of these elements, in the same method. Most of those were relaxed by a learned potential and then loosely by DFT, which in a few left the potential's cell as it was. Unlike the crystal, the competing phases and elements weren't searched for opposed orders of spins that no one atom holds, which could lower some of them.", "Through its 4 As, La1 shares edges with 4 La, and corners with 12 La (La–As–La 91 to 179°). Through its 2 As, La2 shares corners with 10 La (La–As–La 89 to 175°). Through its 3 As, La3 shares edges with 3 La, and corners with 9 La (La–As–La 89 to 179°). That count leaves out Sb.", "Each spin is spread over several atoms or lies between them. The spin density's absolute value adds up to 0.91 μB per formula unit, and the moments within atomic spheres, without their signs, to 0.19. The state that counts as parallel spins has a net moment of 0.87 μB per formula unit. DFT often gives a metal weak moments that the real one lacks, so this one's may not be real."]}, "run_times": {"relaxation_and_ground_state": ["The learned potential PET-MAD, first guess at the structure, which DFT may not use (14 atoms): 10 s on 4 vCPUs (AMD EPYC).", "r²SCAN+rVV10 single point, 2 runs (14 atoms): 20 s (80 k-points, light settings) and 47 s (24 k-points, spin-polarised) on 4 vCPUs (AMD EPYC).", "r²SCAN+rVV10 single point, 10 runs: from 12 s (14 atoms, 80 k-points, spin-polarised, light settings) to 42 s (14 atoms, 192 k-points, spin-polarised) on 16 vCPUs (AMD EPYC), summing to 3.8 min.", "r²SCAN+rVV10 relaxation, 2 runs (14 atoms, 80 k-points, 5 steps): 21 s and 35 s (spin-polarised) on 16 vCPUs (AMD EPYC).", "r²SCAN+rVV10 single point, 18 runs (spin-polarised, light settings): from 32 s (14 atoms, 40 k-points) to 5.5 min (28 atoms, 24 k-points) on 4 vCPUs (Intel Xeon), summing to 43 min.", "r²SCAN+rVV10 single point, 7 runs (28 atoms, 96 k-points, spin-polarised): 78 s to 5.6 min each on 16 vCPUs (Intel Xeon), summing to 18 min.", "r²SCAN+rVV10 single point with band energies (28 atoms, 96 k-points, bands at 87 k-points, spin-polarised): 3.5 min on 16 vCPUs (Intel Xeon).", "r²SCAN+rVV10 single point with density of states (28 atoms, 24 k-points, 192-point k-mesh for the density of states, spin-polarised): 2.5 min on 16 vCPUs (Intel Xeon).", "r²SCAN+rVV10+SOC single point with density of states (28 atoms, 24 k-points, 192-point k-mesh for the density of states): 63 min on 16 vCPUs (Intel Xeon).", "Together these used 27 vCPU-hours."]}}